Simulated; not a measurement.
{"formula": "Nb5Pd2", "space_group": "I4/mmm", "property": "electric field gradients and quadrupole couplings", "method": {"name": "r²SCAN", "program": "dft", "known_error": "In our tests on 74 crystals, 83 quadrupole couplings of various elements lay typically 10% from the measured ones, and within 25% four times in five, though small ones can be far off."}, "caution": "Some of these results are doubtful; see the notes after them.", "values": {"sites": null}, "structure": {"cell": {"a": 3.3, "c": 22.053}, "sites": [["Nb", "2a", 0, 0, 0], ["Nb", "4e", 0, 0, 0.1502], ["Nb", "4e", 0, 0, 0.4256], ["Pd", "4e", 0, 0, 0.2862]], "relaxed_in": "r²SCAN", "starting_structure": "a calculated one from the Alexandria database"}, "ground_state": {"method": "r²SCAN", "program": "dft", "energy_above_hull_meV_per_atom": 20, "magnetic_order": "none"}, "notes_on_the_results": {"notes": ["The gradients are for atoms at rest. Vzz is the tensor's principal value of largest size, in 10²¹ V/m², and η its asymmetry. C_Q is the size of eQVzz/h, for ⁹³Nb, which has spin 9/2 and Q = −320 mb (Stone, IAEA, INDC(NDS)-0833, 2021). A site's number counts its element's sites in the structure's order. None is given as a value, since a gradient at Nb didn't settle.", "At Nb1, Vzz = −0.088 along c and η = 0, so ⁹³Nb has C_Q = 0.681 MHz and its highest NQR line at 0.113 MHz.", "The gradient at Nb2 didn't settle, since its Vzz of about +0.23 changes by 0.08 on a coarser mesh of k-points.", "At Nb3, Vzz = +3.13 along c (towards a neighbouring Pd) and η = 0, so ⁹³Nb has C_Q = 24.2 MHz and its highest NQR line at 4.04 MHz.", "By Löwdin's projections, Nb1's d orbitals hold 4.37 electrons, and dxy + dx²−y² − (dxz + dyz)/2 − dz² is +0.06, with z along the axis of Vzz; Nb3's d orbitals hold 4.33 electrons, and dxy + dx²−y² − (dxz + dyz)/2 − dz² is +0.05, with z along the axis of Vzz. These counts move charge from anions to cations, so they compare only between sites with like neighbours, and to about 0.03 electron. A positive imbalance makes Vzz more positive, but uneven p orbitals, which aren't counted, often outweigh it.", "Vzz at other sites: Pd −7.61.", "At another element's site that isn't called unsure, a coarser mesh of k-points may change the gradient by up to a quarter, or by 0.04 × 10²¹ V/m² where it is small."]}, "run_times": {"this_property": ["r²SCAN single point with electric field gradients (7 atoms, 3,125 k-points): 10 s on 16 vCPUs (AMD EPYC).", "r²SCAN single point with electric field gradients (7 atoms, 1,600 k-points): 12 s on 4 vCPUs (AMD EPYC).", "r²SCAN single point (7 atoms, 675 k-points): 10 s on 4 vCPUs (AMD EPYC).", "Together these used 4.1 vCPU-minutes."]}}